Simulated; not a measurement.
{"formula": "MgHg2", "space_group": "I4/mmm", "property": "surface energy and work function", "of": {"face": "(1 1 0)", "termination": "MgHg2, with MgHg2 at 2.73 Å beneath it as cut"}, "method": {"name": "r²SCAN on a slab", "program": "dft", "known_error": "In our r²SCAN tests, work functions were 0.2 eV too low on average and up to 0.7 (37 faces of 16 crystals), and five elements' mean surface energies within 21% of measurement; compounds' are untested."}, "notes": ["The surface stress is rough: in our test on one face of a metal, it went from 0.8 to 1.9 N/m with the mesh and the thickness.", "The cut breaks 16.8 Mg–Hg (3.10 Å) and 8.4 Hg–Hg (3.09 Å) bonds per nm², for the two new faces together.", "The slab is bare and stoichiometric. A learned potential (PET-OMat) chose its cut and starting positions, from which r²SCAN relaxed it. A reconstruction may have been missed, and no other thickness was tried.", "The values leave out spin–orbit coupling."], "caution": "Some of these results are doubtful; see the notes after them.", "structure": {"cell": {"a": 3.866, "c": 8.725}, "sites": [["Mg", "2a", 0, 0, 0], ["Hg", "4e", 0, 0, 0.3329]], "relaxed_in": "r²SCAN", "starting_structure": "a measured one from the Crystallography Open Database", "slab": {"atoms": 18, "thickness_A": 16.4, "surface_cell": {"a": 5.15, "b": 5.15, "gamma": 115.9}}}, "values": {"surface_energy_J_per_m2": 0.34, "work_function_eV": 3.95, "tensile_surface_stress_averaged_over_directions_N_per_m": 1.3, "outer_atoms_move_out_from_slab_middle_A": {"Hg": 0.08, "Mg": -0.14}}, "ground_state": {"method": "r²SCAN", "program": "dft", "energy_above_hull_meV_per_atom": 19, "magnetic_order": "none"}, "notes_on_the_results": {"notes": ["The atoms of so soft a crystal can stay where the learned potential left them, with forces under the limit, so the outer atoms' moves are unsure."]}, "run_times": {"this_property": ["The learned potential PET-OMat, first guess at the structure, which DFT may not use (3 atoms): 8 s on 4 vCPUs (AMD EPYC).", "The learned potential PET-OMat, screening and relaxations of candidate slabs, 3 runs (at most 112 atoms): from 35 s (1 face) to 3.5 min (13 faces) on 16 vCPUs (AMD EPYC), summing to 4.8 min.", "r²SCAN relaxation in a fixed cell, 3 runs (cell with vacuum): from 14 s (18 atoms, 49 k-points, 4 steps) to 18 s (12 atoms, 100 k-points, 5 steps) on 16 vCPUs (AMD EPYC), summing to 47 s.", "r²SCAN single point, 2 runs (cell with vacuum): 13 s (18 atoms, 121 k-points) and 20 s (12 atoms, 196 k-points) on 16 vCPUs (AMD EPYC).", "r²SCAN single point, 4 runs: from 24 s (3 atoms, 2,940 k-points) to 29 s (3 atoms, 3,724 k-points) on 4 vCPUs (AMD EPYC), summing to 1.7 min.", "Together these used 1.7 vCPU-hours.", "These runs were for 3 cuts of its faces together."]}}